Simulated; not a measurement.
{"formula": "MgV2Pt9", "space_group": "P4/mmm", "property": "magnetic moments under pressure", "method": {"name": "r²SCAN, from cells of slightly less and more volume with the shape and atoms relaxed, at 0 K", "program": "dft", "known_error": "In our tests of r²SCAN on three strongly magnetic metals, the net moment's fall with pressure was within 12% of the measured one in two of them, but three times too small in YFe₂, and in 29 crystals whose d ln m/d ln V was 1 or more, another meta-GGA found no magnetic order in half, and typically differed by a factor of two in the rest."}, "notes": ["The values leave out spin–orbit coupling.", "The remaining notes are on the crystal's structure and ground state.", "r²SCAN can give a metal moments that are too large, or that the real one lacks, and can choose the wrong order."], "structure": {"cell": {"a": 3.895, "c": 11.767}, "sites": [["Mg", "1a", 0, 0, 0], ["V", "2g", 0, 0, 0.3292], ["Pt", "1c", 0.5, 0.5, 0], ["Pt", "2e", 0, 0.5, 0.5], ["Pt", "2h", 0.5, 0.5, 0.3354], ["Pt", "4i", 0, 0.5, 0.1718]], "relaxed_in": "r²SCAN", "starting_structure": "a calculated one from the Alexandria database"}, "values": {"log_moment_slope_with_log_volume": 1.59, "hydrostatic_bulk_modulus_GPa": 238}, "ground_state": {"method": "r²SCAN", "program": "dft", "energy_above_hull_meV_per_atom": 0, "magnetic_order": "antiferromagnetic"}, "notes_on_the_results": {"notes": ["With 2% less and more volume (steps of 0.02 in ln V), and the shape and atoms relaxed, in the same magnetic order, the pressure changes by +5.01 and −4.50 GPa, which is a bulk modulus of 238 GPa. Each 1% of volume changes a by 0.33% and c by 0.34%.", "The integral of the spin density's size, which is 0.30 μB per atom, changes by −3.09% when squeezed and by +3.25% when stretched, so d ln m/d ln V is 1.59."]}, "run_times": {"this_property": ["r²SCAN relaxation in a fixed cell, 5 runs (12 atoms, 486 k-points, spin-polarised): from 17 s (1 step) to 46 s (4 steps) on 16 vCPUs (AMD EPYC), summing to 2.9 min."]}}